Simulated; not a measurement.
{"fragment": "CCCHCHCCHO", "formula": "C6H3O", "face": "Mo(111)", "about": "Part of a network of reactions for the thermal atomic layer deposition of Mo on itself. The slab was cut from the crystal at rev-vdW-DF2's lattice (a = 3.149 Å), and is 9.7 Å thick, with its lowest 50% of atoms held. In rev-vdW-DF2 its surface energy is 8% above that of the lowest face that was tried, (110). In rev-vdW-DF2's tests of this slab with Cl, CO and an adatom, a finer k-mesh than the energies' moved an energy of adsorption by up to 0.03 eV (1.5%), a wider cell (where the site was the same) by 0.010 eV (0.6%), and more held layers by 0.06 eV (3.7%), where the percentages are of those energies' mean size.", "method": "Plane-wave PAW DFT. rev-vdW-DF2 made the structures and vibrations, from starts that learned potentials proposed, and r²SCAN+rVV10, optB88-vdW and RPBE are single points on those structures. optB88-vdW is close kin to rev-vdW-DF2, so their agreement shows little, and RPBE has no dispersion, so it binds large fragments too weakly. A star marks what is adsorbed. Each fragment is alone in its cell on a clean face, where a film that grows is crowded and rough. Energies are electronic, with no zero-point energy unless they say so. The slab is Mo84, with its lowest 42 atoms held, in a cell of 1.20 nm² by 25 Å, with a dipole correction. Its k-mesh is 2×2 shifted for structures and 3×3 shifted for energies, which are extrapolated from a Gaussian smearing of 0.2 eV. Each energy had a search for lower electronic states. rev-vdW-DF2's also tested for a magnet, and the other methods have spin only where it found one. Free molecules and solids were relaxed in rev-vdW-DF2 too, in cells and meshes of their own, and each method has one cutoff for them and the slab. Atoms count as bonded within 1.22 times the sum of their covalent radii plus 0.1 Å, and hollows of different stacking aren't told apart. Wavenumbers are with the slab held still, so by the reduced mass the stretch of a bond to one of its atoms is too low, by up to about half where that atom is much the lighter.", "search": "The learned potential PET-MAD relaxed 112 starts, which were made by docking it at random sites. It then tried 96 changes to the lowest. Another learned potential relaxed 144 more starts. DFT relaxed 5 of the proposed structures.", "known_errors": ["Against 9 binding energies of H, O and small molecules on Ru, Rh and Ir, derived from measurements, the mean absolute error was 0.33 eV (29% of the mean size) in rev-vdW-DF2, 0.49 (43%) in r²SCAN+rVV10, 0.33 (29%) in optB88-vdW and 0.29 (25%) in RPBE. In rev-vdW-DF2, all of them were too strong. RPBE's error is mostly that of NH₃ and two alkanes, which it binds too weakly or not at all. In rev-vdW-DF2, 7 differences between them of over 0.2 eV (0.61 on average) were 25% off, and 100% had the right sign. So rev-vdW-DF2 missed our pass mark (0.2 eV and 25%, with differences under 50% off and 85% right in sign). Trends between faces are barely tested. No measured case had a halogen, a precursor or a large ligand, or was on Mo or a compound.", "A random 75 early fragments were searched again, about three times as hard and from another seed. In rev-vdW-DF2 that found a state over 0.1 eV lower (3% of a mean formation energy) in 6 of them, by at most 0.8 eV. The larger ones among them had had about 50 to 65 starts on PET-MAD, where later ones have 112."], "first_starts_that_became_something_else_on_PET-MAD": {"CCCHCHCCO* + H*": 3, "cyclo[C(CHO)CCCHCH]*": 3}, "formation_energy_eV": {"reaction": "6 CH4(g) + H2O(g) → CCCHCHCCHO* + 11.5 H2(g)", "rev-vdW-DF2": 4.42, "r²SCAN+rVV10": 5.13, "optB88-vdW": 4.57, "RPBE": 6.92, "range": "2.50 eV, 48% of their mean size (0.71 eV without RPBE)", "signs": "agree"}, "in_rev-vdW-DF2": {"bonded": "C to 4 Mo (×2); C to 1 Mo (×3); C to 3 Mo; O to 2 Mo", "bonds_to_the_slab_Å": {"C1–Mo(s)": [2.14, 2.21, 2.21, 2.23], "C2–Mo(s)": [2.25, 2.34, 2.44, 2.56], "C3–Mo(s)": [2.33], "C5–Mo(s)": [2.34], "C7–Mo(s)": [2.31, 2.37, 2.44], "C8–Mo(s)": [2.17], "O10–Mo(s)": [2.07, 2.13]}, "own_bonds_Å": {"C1–C2": 1.44, "C2–C3": 1.45, "C3–C5": 1.42, "C5–C7": 1.43, "C7–C8": 1.49, "C8–O10": 1.43}, "bader_charge_e": -2.97, "bader_charges_e": {"C1": -0.91, "C2": -0.51, "C3": -0.15, "C5": -0.12, "C7": -0.51, "C8": 0.21, "O10": -1.09}, "work_function_eV": {"clean": 4.27, "with_it": 4.15}, "d_band_centre_of_the_bonded_atoms_when_clean_eV": -0.15, "largest_move_of_a_slab_atom_Å": 0.15, "wavenumbers_cm-1": "179 231 269 283 309 321 334 376 406 411 434 456 505 563 701 737 759 852 900 935 993 1086 1167 1203 1258 1341 1365 2924 3018 3053", "poses_and_their_eV_above_it_on_the_structures_mesh": [["C to 4 Mo (×2); C to 1 Mo (×2); C to 2 Mo (×2); O to 1 Mo", -0.01], ["C to 4 Mo (×2); C to 1 Mo (×3); C to 3 Mo; O to 2 Mo", 0.0], ["C to 4 Mo (×4); C to 1 Mo (×2); O to 2 Mo", 0.05], ["C to 4 Mo (×4); C to 1 Mo (×2); H to 1 Mo; O to 1 Mo", 0.25], ["C to 4 Mo (×2); C to 1 Mo (×3); C to 3 Mo; O to 2 Mo", 0.3]], "structure_Å": "C1 0.00 0.00 0.48; C2 1.04 -0.95 0.79; C3 1.99 -0.85 1.87; H4 1.89 -0.04 2.61; C5 2.96 -1.86 2.06; H6 3.61 -1.79 2.95; C7 3.22 -2.90 1.11; C8 3.97 -4.12 1.53; H9 3.80 -4.39 2.59; O10 5.34 -4.37 1.22; Mo(s) 0.96 -0.12 -1.50; Mo(s) -1.76 0.37 -0.69; Mo(s) -0.77 -2.05 0.03; Mo(s) 0.09 2.17 0.05; Mo(s) 1.75 -2.63 -0.66; Mo(s) 3.49 -0.69 0.11; Mo(s) 2.54 -4.93 0.10; Mo(s) 5.14 -5.46 -0.61; Mo(s) 6.77 -3.43 0.06"}, "run_times": ["a search for a fragment's poses with the learned potential PET-MAD (94 atoms): 851 s on 16 vCPUs (Intel Xeon).", "relaxations with a learned potential, and not DFT (94 atoms): 27 s on one shared H100.", "rev-vdW-DF2 relaxation of a slab, 6 runs (84 to 94 atoms): 71 to 265 s each on 16 vCPUs (AMD EPYC, Intel Xeon).", "rev-vdW-DF2 single point on a slab, with a search for lower electronic states, 4 runs (84 to 94 atoms): 55 to 929 s each on 16 vCPUs (AMD EPYC, Intel Xeon).", "r²SCAN+rVV10 single point on a slab, with a search for lower electronic states, 2 runs (84 to 94 atoms): 183 to 287 s each on 16 vCPUs (AMD EPYC).", "optB88-vdW single point on a slab, with a search for lower electronic states, 2 runs (84 to 94 atoms): 72 to 81 s each on 16 vCPUs (AMD EPYC, Intel Xeon).", "RPBE single point on a slab, with a search for lower electronic states, 2 runs (84 to 94 atoms): 86 to 168 s each on 16 vCPUs (AMD EPYC, Intel Xeon).", "rev-vdW-DF2 force constants of an adsorbate by finite differences in the DFT code, 2 runs (94 atoms): 891 to 1,209 s each on 16 vCPUs (Intel Xeon)."]}